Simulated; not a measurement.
{"formula": "CaAg2", "space_group": "Fd-3m", "property": "Bader charges", "method": {"name": "r²SCAN, with Bader's analysis of the density", "program": "our DFT code", "known_error": "In our tests on over 100 crystals, our DFT code's and VASP's mean charges of an element differed by 0.01 e in the median, and by about 0.3 e at most, in perchlorates, where our DFT code's match a calculation with all the electrons."}, "notes": ["A Bader charge is not an oxidation state: in a salt it's usually smaller, and in an alloy it also counts how the atoms share the space.", "Our own script averages the atoms' charges, and gives any maximum of the density on a bond between two like atoms of a non-metal or metalloid to those atoms.", "Electrons between the atoms, as in an electride, count as an atom's unless the density has a maximum there."], "caution": "The crystal's structure or ground state is in some doubt; see the notes after the results.", "values": {"mean_charges_e": {"Ca": 1.36, "Ag": -0.68}, "mean_basin_volumes_Å3": {"Ca": 15.4, "Ag": 25.4}}, "structure": {"origin_choice": 2, "cell": {"a": 8.096}, "sites": [["Ca", "8a", 0.125, 0.125, 0.125], ["Ag", "16d", 0.5, 0.5, 0.5]], "relaxed_in": "r²SCAN", "starting_structure": "a calculated one from the Open Quantum Materials Database"}, "ground_state": {"method": "r²SCAN", "program": "our DFT code", "energy_above_hull_meV_per_atom": 34, "magnetic_order": "none"}, "notes_on_the_results": {"notes": ["The remaining notes are on the crystal's structure and ground state.", "The crystal lies 34 meV per atom above another structure of this formula, one from the Materials Project in space group Imma."]}, "run_times": {"this_property": ["Our DFT code, r²SCAN single point with Bader charges (6 atoms, 9×9×9 k-mesh): 13 s on 4 vCPUs (Intel Xeon)."]}}